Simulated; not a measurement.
{"formula": "Al2SiO5", "space_group": "Pnnm", "property": "point defect", "of": {"defect": "Si vacancy"}, "method": {"name": "HSE06 supercell at one k-point, with the atoms held where r²SCAN left them after a search in PBEsol, and corrected for its size", "program": "VASP 6.6.1, with our DFT code for the band gap and the permittivities, and pydefect 0.10.1 for the correction", "known_error": "This sort of defect wasn't checked systematically, but donors' levels deeper than 0.1 eV were 0.3 eV from measured ones on average, and anion vacancies' 0.5 eV."}, "notes": ["Charges from +2 to −4 were calculated, in a supercell of 64 atoms whose images lie 9.6 Å apart. There, at one mean-value k-point, away from Γ, VASP relaxed 58 defect structures with PBEsol, and then, with r²SCAN, the best at each charge that the defect held. A relaxation stops, often at its first step in the second functional, once it is predicted to gain under 4 meV more in the first or 8 meV in the second, and that gain is counted. One that runs out of steps may have up to 50 meV left. The size correction (after Kumagai and Oba) uses a static permittivity of 5.4 to 8.6 by axis.", "At a charge of −2 or above, the vacancy's holes can bond the anions around it in many ways. So further starting structures brought those anions together, or moved one towards the empty site. The most promising new structures, if any, were also relaxed in r²SCAN, and count where it finds them clearly lower. A still lower one isn't ruled out.", "Only the nearest neighbours are listed, so longer bonds may be left out.", "The remaining notes are on the crystal's structure and ground state.", "The gap in r²SCAN is typically 20 to 30% too narrow, by our tests."], "caution": "Some of these results are doubtful; see the notes after them.", "values": {"host_band_gap_eV": 6.83, "stable_charges": null, "transition_levels": [{"charges": "+2/+1", "above_valence_band_eV": 1.37, "below_conduction_band_eV": 5.46}, {"charges": "+1/0", "above_valence_band_eV": null, "below_conduction_band_eV": null}, {"charges": "0/-2", "above_valence_band_eV": null, "below_conduction_band_eV": null}, {"charges": "-2/-3", "above_valence_band_eV": null, "below_conduction_band_eV": null}, {"charges": "-3/-4", "above_valence_band_eV": 4.69, "below_conduction_band_eV": 2.14}]}, "structure": {"cell": {"a": 7.791, "b": 7.897, "c": 5.558}, "sites": [["Al", "4e", 0, 0, 0.2418], ["Al", "4g", 0.1297, 0.3612, 0], ["Si", "4g", 0.2462, 0.7484, 0], ["O", "4g", 0.0773, 0.1371, 0], ["O", "4g", 0.1029, 0.5999, 0], ["O", "4g", 0.4247, 0.6376, 0], ["O", "8h", 0.2298, 0.8666, 0.2396]], "relaxed_in": "r²SCAN", "starting_structure": "a measured one from the Crystallography Open Database"}, "ground_state": {"method": "r²SCAN", "program": "our DFT code", "energy_above_hull_meV_per_atom": 0, "magnetic_order": "none"}, "notes_on_the_results": {"notes": ["VASP then ran HSE06 on seven of the defect's structures and on the perfect cell, with the atoms held. Those are the states that were stable in r²SCAN or might become so, and the hybrid hasn't tested any other charge. The valence-band top is the perfect cell's highest level, moved by r²SCAN's step from its k-point to the true top, and the gap of 6.8 eV is HSE06's by our DFT code.", "A hybrid can put a charge's structures and spins in another order than r²SCAN does, and tends to favour bonds between anions. So any other one that r²SCAN had relaxed was to be repeated too, if by r²SCAN's differences of energy it would come within 0.2 eV of being stable in HSE06, or within 0.8 eV where it has more such bonds than r²SCAN's choice. That added two runs, at a charge of 0 and −2. For the charge of 0, a state with one more such bond and no unpaired electron lies 0.31 eV below the first one that HSE06 ran, and takes its place. r²SCAN had put it 0.11 eV above its own choice.", "The level (+2/+1) lies 1.37 eV above the valence-band top and 5.46 eV below the conduction-band bottom. (−3/−4) lies 4.69 eV above the valence-band top and 2.14 eV below the conduction-band bottom.", "At a charge of −4, its 4 nearest O (at first 1.63 Å away) move by 0.1 to 0.3 Å outwards. At a charge of −3, with one unpaired electron and 64% of the atoms' spin on one O, its 4 nearest O (at first 1.63 Å away) move about 0.15 Å outwards. At a charge of −2, its 4 nearest O (at first 1.63 Å away) move by up to 0.2 Å outwards and 0.2 Å inwards, and two O have formed a bond of 1.50 Å. At a charge of 0, one O atom nearby moves 1.4 Å, into the empty site, and then has 2 O at 1.45 to 1.48 Å. At a charge of +1, with one unpaired electron and 66% of the atoms' spin on one O, one O atom nearby moves 1.5 Å, into the empty site, and then has 2 O at 1.41 to 1.46 Å. At a charge of +2, one O atom nearby moves 2.2 Å, into the empty site, and then has 2 O at 1.39 to 1.49 Å, while one other O atom moves 1.9 Å, and 4 atoms have between them formed 3 O–O bonds of 1.39 to 1.49 Å.", "At a charge of +2, HSE06 leaves a force of 1.4 eV/Å, net of any in the perfect cell, on an atom, so that state might gain up to some tenths of an eV by relaxing.", "The study in r²SCAN has these doubts, which the hybrid hasn't tested. With the Fermi level at the conduction-band bottom, Al on Si's site and a distant vacancy of Al together cost 4.9 eV less, so there this vacancy may turn into such a pair.", "In the study in r²SCAN, the last hole at a charge of +2 is bound hardly more deeply, if at all, than one that traps itself in the perfect crystal, which gains 1.17 eV with its self-interaction avoided. So it may belong or pass to the host, and that charge may not be stable. HSE06 often makes so wide a gap too narrow, by a few tenths of an eV or, in the widest, by over 2 eV, so levels may lie further from one edge or both than is given, and one just inside the true gap may be missed.", "Another form of this crystal is 2 meV per atom lower, so this one may be unstable to a distortion that this supercell can't hold.", "Separate calculations, on this crystal or similar ones, suggest that, at a charge of −2, −3 or −4, the vacancy may have a lower structure than this search found, in which an atom of another element has left its own site for the empty one. So the values that this is estimated to change most aren't given, and others may be off by some tenths of an eV. The other values and notes are for the structures that were found, which may persist behind a barrier that wasn't calculated."]}, "run_times": {"this_property": ["Our DFT code, r²SCAN single point (32 atoms, 24 k-points): 11 s on 4 vCPUs (AMD EPYC).", "Our DFT code, HSE06 single point (32 atoms, 16 k-points): 43 s on 16 vCPUs (AMD EPYC).", "Our DFT code, r²SCAN single point with band energies (32 atoms, 54 k-points, bands at 4 k-points): 16 s on 4 vCPUs (AMD EPYC).", "Our DFT code, r²SCAN DFPT Γ-point phonons, permittivity and Born charges with their ground state (32 atoms, 24 k-points, further k-points of its own for the field's response): 50 s on 16 vCPUs (AMD EPYC).", "pydefect, finite-size charge corrections, 57 runs: 2 to 4 s each on 4 vCPUs, summing to 2.5 min.", "Its runs, timed or not, include those on the perfect crystal, and the semilocal search for the defect's structures."]}}